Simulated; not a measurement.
{"formula": "Na4MgBr6", "space_group": "Cc", "property": "relaxed structure and formation energy", "method": {"name": "r²SCAN+rVV10", "program": "dft"}, "notes": ["The hull is built from a list of measured and predicted phases of these elements, in the same method. Most of those were relaxed by a learned potential and then loosely by DFT, which in a few left the potential's cell as it was.", "A label such as Na1 counts that element's sites, in the structure's order.", "The formation energy is relative to bcc Na, hcp Mg and solid Br₂.", "Our list of phases has no other structure of this formula, so none was compared.", "The gap of a halide in r²SCAN+rVV10 is typically 25 to 35% too narrow, by our tests."], "caution": "Some of these results are doubtful; see the notes after them.", "structure": {"cell": {"a": 12.876, "b": 7.777, "c": 14.042, "beta": 106.61}, "sites": [["Na", "4a", 0, 0.0813, 0], ["Na", "4a", 0.1391, 0.3368, 0.3137], ["Na", "4a", 0.2923, 0.2921, 0.6571], ["Na", "4a", 0.3498, 0.133, -0.0322], ["Mg", "4a", 0.0511, 0.2008, 0.726], ["Br", "4a", 0.0826, 0.465, 0.6328], ["Br", "4a", 0.1729, 0.0226, 0.1859], ["Br", "4a", 0.1238, 0.2946, 0.9011], ["Br", "4a", 0.3118, 0.2154, 0.4673], ["Br", "4a", 0.3651, 0.3681, 0.1268], ["Br", "4a", 0.4526, 0.3183, 0.848]], "relaxed_in": "r²SCAN+rVV10", "before_relaxation": {"source": "a calculated one from the Alexandria database", "space_group": "Cc", "cell": {"a": 13.975, "b": 7.998, "c": 14.372, "beta": 111.32}, "sites": [["Na", "4a", 0, 0.1069, 0], ["Na", "4a", 0.1338, 0.3238, 0.3514], ["Na", "4a", 0.3094, 0.3599, 0.6884], ["Na", "4a", 0.3581, 0.1167, 0.0113], ["Mg", "4a", 0.0657, 0.2186, 0.756], ["Br", "4a", 0.1022, 0.4681, 0.6677], ["Br", "4a", 0.1359, 0.0402, 0.208], ["Br", "4a", 0.1483, 0.2875, 0.9376], ["Br", "4a", 0.3212, 0.2334, 0.5088], ["Br", "4a", 0.3745, 0.2907, 0.1995], ["Br", "4a", 0.4521, 0.293, 0.8891]]}}, "values": {"formation_energy_eV_per_atom": -1.682, "energy_above_hull_meV_per_atom": 94, "cohesive_energy_eV_per_atom": 3.07, "band_gap_eV": 4.69, "gap_is_direct": true, "least_direct_gap_eV": 4.69, "density_g_per_cm3": 2.94, "volume_Å3_per_atom": 30.62, "magnetic_order": "none", "dimensions_of_bonding": 3, "is_polar": true, "nearest_neighbours_Å": {"Mg–Br": 2.46, "Na–Br": 2.75}, "neighbours": {"Na1, Na2 and Na4": "5 Br at 2.75 to 3.31 Å", "Na3": "5 Br at 2.81 to 2.98 Å [NaBr₅ trigonal bipyramid]", "Mg": "4 Br at 2.46 to 2.53 Å [MgBr₄, with angles of 99 to 131°]", "Br1 and Br5": "1 Mg at 2.46 to 2.53 Å and 3 Na (2 at 2.85 to 2.95 and 1 at 3.27 to 3.31 Å)", "Br2 and Br3": "1 Mg at 2.48 to 2.51 Å and 3 Na at 2.91 to 3.15 Å", "Br4": "4 Na at 2.75 to 2.82 Å", "Br6": "4 Na (1 at 2.82, 1 at 2.85 and 2 at 2.89 Å)"}, "shortest_distances_of_other_pairs_Å": {"Na–Mg": 3.58, "Na–Na": 3.95}, "lowest_mixture_of_other_formulas": [{"formula": "NaBr", "space_group": "Fm-3m", "share_of_atoms": 0.727, "formation_energy_eV_per_atom": -1.8, "structure_is_from": "the Materials Project"}, {"formula": "MgBr2", "space_group": "P-3m1", "share_of_atoms": 0.273, "formation_energy_eV_per_atom": -1.71, "structure_is_from": "the Materials Project"}], "energy_above_that_mixture_meV_per_atom": 94}, "notes_on_the_results": {"notes": ["DFT reaches this structure both by itself and after a learned potential has taken the relaxation's first steps. No distortion of lower symmetry was looked for, except any that an order of spins or orbitals brings, so the crystal may be unstable against one.", "The crystal's relaxation moved far from the starting structure.", "Through its 5 Br, Na1 shares edges with 2 Na and 1 Mg, and corners with 8 Na (Na–Br–Na 101 to 144°) and 1 Mg. Through its 5 Br, Na2 shares an edge with 1 Mg, and corners with 12 Na (Na–Br–Na 99 to 152°) and 1 Mg. Through their 5 Br, Na3 and Na4 each share edges with 1 Na and 1 Mg, and corners with 10 Na (Na–Br–Na 99 to 152°) and 1 Mg. Through its 4 Br, Mg shares edges with 4 Na, and corners with 4 Na.", "No moments survive from a start with parallel spins.", "The band gap is direct, at Γ."], "on_the_method": {"known_error": "On compounds with a large volume per atom in our tests, it missed measured formation enthalpies by 0.06 eV per atom and volumes by 1.7% on average. Its competing phases and elements may have used any of our builds. Put on one zero, their energies agreed within 0.13 meV per atom in nine of ten, but about one magnetic run in fifty ended in another state."}}, "run_times": {"relaxation_and_ground_state": ["The learned potential PET-MAD, first guess at the structure, which DFT may not use (22 atoms): 14 s on 4 vCPUs (AMD EPYC).", "r²SCAN+rVV10 single point, 3 runs (22 atoms): from 13 s (64 k-points) to 17 s (15 k-points, spin-polarised) on 16 vCPUs (Intel Xeon), summing to 44 s.", "r²SCAN+rVV10 relaxation, 3 runs (22 atoms, 15 k-points): from 5 s (2 steps) to 30 s (9 steps) on 16 vCPUs, summing to 54 s.", "r²SCAN+rVV10 single point with band energies, 2 runs (22 atoms, 18 k-points): 23 s (bands at 15 k-points) and 43 s (bands at 51 k-points) on 16 vCPUs (Intel Xeon).", "Together these used 45 vCPU-minutes."]}}